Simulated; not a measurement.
{"property": "XPS core-level shifts at a defect", "host": "rhombohedral LaAlO₃", "formula": "LaAlO3", "space_group": "R-3c", "defect": "F on a site of O next to Mg on a site of Al", "symbol": "F_O–Mg_Al(0)", "charge": 0, "series": ["Core-level shifts of F in rhombohedral LaAlO₃", "Core-level shifts of Mg in rhombohedral LaAlO₃", "Core-level shifts of the host's atoms around a guest on a site of O next to Mg on a site of Al in rhombohedral LaAlO₃"], "method": "Every value is calculated by DFT, and not measured, in the plane-wave PAW program VASP 6.6.1. The cell has 160 sites, on a lattice from r²SCAN in our DFT code, with one mean-value k-point, a cutoff of 410 eV and the PAW files Al_GW, F, La, Mg_GW and O. The start is the lowest state of this charge in an earlier search of many sites, shapes and spins, in r²SCAN and HSE06. Its relaxation is in the meta-GGA r²SCAN, as a closed shell. That state's bonds, charges and core levels are used to choose at most three atoms, within 5.5 Å of the defect. On that structure, r²SCAN, the screened hybrid HSE06 and the GGA PBEsol give each one's binding energy as the difference of two total energies (ΔSCF), without and with a whole core hole. Its electron leaves the cell, the valence electrons relax, and the atoms and the other core electrons are held. The hole has no spin, and there is no spin–orbit coupling. Such an energy holds a constant of the PAW file, so only its shift is given, from a reference in the same supercell. Our own code aligns each cell with the perfect one by its far atoms' core levels, and takes out the potential of a charged defect's images, as Kumagai and Oba's point charges (Phys. Rev. B 89, 195205) in the crystal's calculated static permittivity. Bader charges are from critic2, with the smooth valence density summed in the whole density's basins, so they can differ from all-electron ones. The warm-ups start from neutral atoms' density, which in a charged cell draws a harmless warning from VASP's mixer (BRMIX).", "definitions": "A positive shift is to a higher binding energy. It's that between two peaks of one sample, with one Fermi level, in the limit of few defects. A defect that moves the Fermi level also moves all the peaks together, which isn't counted. A charged defect's own potential is counted, with no screening by free carriers or by a nearby defect of the other sign. The initial-state part is from the Kohn–Sham core level in the ground state, and the screening part is the rest, which is negative where the electrons screen the hole better than at the reference. The final state is the one that an SCF with a closed shell reached, and there are no satellites, widths or intensities. Few atoms lie beside a dilute defect, so a shift doesn't show that its peak could be seen. A small v is a vacancy.", "lab_check": "This method missed its lab check, whose mark was a mean miss of 25%. On 36 shifts of a host's atom with one or two known bonds changed, r²SCAN's mean miss was 0.63 eV, or 56% of the measured shifts' mean size (59% in HSE06 and 52% in PBEsol). Of the 34 that were measured at 0.3 eV or more, it gave 33 the right sign and 1 almost no shift, but it gave the smaller shift of Si–H in silicon the wrong sign. All are lines of O, C, Si, Ge or As, so no metal's line was checked, and none was measured at a lone defect in a bulk crystal. They are of the same bond at a surface, at an interface or in a film, where its strain, screening and charge differ. Our shift was too large in 13 of the 14 where our defect was charged (mostly O–H), and too small in 15 of the 22 where it was neutral. On 6 shifts between two forms of a guest, mostly in heavily doped or implanted samples, r²SCAN's mean miss was 2.55 eV (89%), with every sign right. Most of that miss is from two shifts in SiO₂ between forms of opposite charge, which it made about 2.5 times too large.", "known_error": "In our tests in r²SCAN, a cell about twice as large moved 35 shifts at 16 charged defects by a mean 0.02 eV (1.5% of their mean size) and at most 0.08, and 12 shifts at 6 neutral ones by a mean 0.04 eV (6%) and at most 0.15, at a deep defect in silicon. A cutoff of 600 eV with harder PAW files for the light elements moved 20 shifts by a mean 0.01 eV (0.7%). Like atoms' core levels in the perfect cells differ by up to 0.04 eV, and mostly by under 0.01, so a shift of under 0.1 eV means little. Searching 61 defects again, with three times the random moves, found a lower state at 7 of their 183 stable charges (4%).", "notes": ["In our test on one pair of gas molecules, the frozen core of this PAW file for Mg made the Mg 2p shift 13% larger than all-electron ΔSCF's in PySCF."], "lines": [{"line": "F 1s", "atom": "F1", "which": "the defect's own F", "neighbours_in_r²SCAN": "1 Al at 1.94 Å, 1 Mg at 2.02 Å and 4 La at 2.59 to 2.91 Å", "Bader_charge_in_r²SCAN_e": -0.89, "against": "the line of F_O(+1) in the same crystal", "shift_eV": {"r²SCAN": -0.17, "HSE06": -0.17, "PBEsol": -0.17}, "agreement_between_methods": "The three methods agree on the sign. They span 0.00 eV, or 0% of their mean size.", "parts_in_r²SCAN_eV": {"initial_state": -0.29, "screening": 0.12}, "alignment_and_images_included_in_r²SCAN_eV": -0.13, "reference_sites_in_r²SCAN": [{"neighbours": "2 Al at 2.02 Å and 4 La at 2.60 to 2.90 Å", "Bader_charge_e": -0.91}]}, {"line": "Mg 2p", "atom": "Mg2", "which": "the defect's own Mg", "neighbours_in_r²SCAN": "5 O at 1.95 to 1.99 Å and 1 F at 2.02 Å", "Bader_charge_in_r²SCAN_e": 1.66, "against": "the line of Mg_Al(-1) in the same crystal", "shift_eV": {"r²SCAN": 0.47, "HSE06": 0.49, "PBEsol": 0.45}, "agreement_between_methods": "The three methods agree on the sign. They span 0.04 eV, or 9% of their mean size.", "parts_in_r²SCAN_eV": {"initial_state": 0.43, "screening": 0.04}, "alignment_and_images_included_in_r²SCAN_eV": 0.14, "reference_sites_in_r²SCAN": [{"neighbours": "6 O at 2.00 Å", "Bader_charge_e": 1.66}]}, {"line": "O 1s", "atom": "O6", "which": "the O whose bonds the defect changes most, or one of several such, which is on or near a site of its own, 2.0 Å from the nearest part of the defect", "neighbours_in_r²SCAN": "1 Al at 1.85 Å, 1 Mg at 1.99 Å and 4 La at 2.46 to 2.91 Å", "Bader_charge_in_r²SCAN_e": -1.52, "against": "the line of O in the perfect crystal", "shift_eV": {"r²SCAN": -0.34, "HSE06": -0.35, "PBEsol": -0.33}, "agreement_between_methods": "The three methods agree on the sign. They span 0.02 eV, or 6% of their mean size.", "parts_in_r²SCAN_eV": {"initial_state": -0.33, "screening": -0.01}, "alignment_and_images_included_in_r²SCAN_eV": -0.02, "reference_sites_in_r²SCAN": [{"neighbours": "2 Al at 1.90 Å and 4 La at 2.52 to 2.85 Å", "Bader_charge_e": -1.55}]}], "structure_in_r²SCAN": {"shape": "One F lies on a 6-fold site of O, with 1 Al at 1.94 Å, 1 Mg at 2.02 Å and 3 La at 2.59 to 2.75 Å. One Mg lies on a 6-fold site of Al, with 5 O at 1.95 to 1.99 Å and 1 F at 2.02 Å. Those two atoms are 2.02 Å apart.", "largest_force_eV_per_Å": 0.02, "triplet_above_the_closed_shell_at_this_structure_and_k_point_eV": 4.62, "nearest_and_most_shifted_atoms": {"columns": "atom, x, y and z (Å from the defect's middle), Bader charge (e), and initial-state shift (eV; Al 2p, F 1s, La 3d, Mg 2p and O 1s) from its own site in the perfect crystal, or for one of the defect's own atoms from its reference", "rows": ["F1 -0.760 -0.333 0.578 -0.89 -0.29", "Mg2 0.760 0.333 -0.578 +1.66 +0.43", "Al3 -2.030 -1.280 1.691 +2.52 +0.28", "O4 2.226 0.963 -1.695 -1.52 -0.31", "O5 0.889 1.899 0.633 -1.52 -0.32", "O6 1.984 -0.683 0.609 -1.52 -0.33", "O7 -0.625 1.295 -1.627 -1.52 -0.31", "O8 0.472 -1.304 -1.667 -1.52 -0.31", "O9 -2.120 0.323 2.685 -1.56 +0.08", "La10 -1.993 1.948 0.525 +2.16 +0.16", "O11 -0.521 -1.821 2.698 -1.56 +0.09", "O12 -3.356 -0.610 0.526 -1.56 +0.08", "O13 -1.764 -2.752 0.535 -1.56 +0.08", "La14 -1.987 -1.242 -1.703 +2.15 +0.02", "La15 0.763 0.352 2.761 +2.15 +0.06", "La16 0.756 -2.813 0.532 +2.15 -0.05", "O17 -3.231 -2.169 2.742 -1.57 +0.18", "Al18 3.423 1.873 -2.748 +2.51 -0.20"]}, "references": {"F_O(+1)": "One F lies on a 6-fold site of O, with 2 Al at 2.02 Å and 2 La at 2.60 to 2.73 Å.", "Mg_Al(-1)": "One Mg lies on a 6-fold site of Al, with 6 O at 2.00 Å."}, "primitive_cell_Å": ["-2.6844 1.5498 4.3704", "-2.6844 -1.5498 -4.3704", "0.0000 -3.0997 4.3704"], "supercell_matrix": [[-1, 1, -1], [-1, 1, 3], [3, 1, -1]], "nearest_image_Å": 13.1}, "run_times": ["r²SCAN relaxation in VASP, with core levels and a triplet's single point, 3 runs (160 atoms): 1,099 to 2,287 s each on 16 vCPUs (AMD EPYC).", "r²SCAN relaxation of the perfect cell in VASP, with core levels (160 atoms): 335 s on 16 vCPUs (Intel Xeon).", "r²SCAN single point in VASP, and its Bader charges in critic2, 4 runs (160 atoms): 338 to 594 s each on 16 vCPUs (AMD EPYC, Intel Xeon).", "r²SCAN single points without a core hole and with each, in VASP, from a semilocal warm-up, 4 runs (160 atoms): 681 to 4,638 s each on 16 vCPUs (AMD EPYC, Intel Xeon).", "HSE06 single point without a core hole, in VASP, from a semilocal warm-up, 4 runs (160 atoms): 1,939 to 2,223 s each on 16 vCPUs (AMD EPYC).", "HSE06 single point with a core hole, in VASP, from a semilocal warm-up, 6 runs (160 atoms): 1,308 to 3,322 s each on 16 vCPUs (AMD EPYC, Intel Xeon).", "PBEsol single points without a core hole and with each, in VASP, from a semilocal warm-up, 4 runs (160 atoms): 439 to 695 s each on 16 vCPUs (AMD EPYC).", "PBEsol single point without a core hole, in VASP, from a semilocal warm-up (160 atoms): 353 s on 16 vCPUs (AMD EPYC)."]}